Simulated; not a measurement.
{"step": "Mo(PF3)6* → Mo(PF3)5* + PF3*", "covered_by": "Mo*, 32 in the cell, or 19.4 a nm²", "face": "tetragonal MoSi₂(112)", "about": "Part of a network of reactions for the thermal atomic layer deposition of MoSi2 on itself. The slab was cut from the crystal at rev-vdW-DF2's lattice (a = 3.215, c = 7.867 Å), and is 8.3 Å thick, with its lowest 57% of atoms held and Si outermost. In rev-vdW-DF2 it had the lowest surface energy of 19 endings of 9 low-index faces that aren't polar, each in its smallest cell, at chemical potentials midway between those of the film's equilibria with its two neighbouring solids. In rev-vdW-DF2's tests of this slab with Cl, CO and an adatom, a finer k-mesh than the energies' moved an energy of adsorption by up to 0.02 eV (1.8%), a wider cell (where the site was the same) by 0.03 eV (2.3%), and more held layers by 0.09 eV (7.4%), where the percentages are of those energies' mean size. Its outer atoms shift off their symmetric places, in patterns that lie within 0.02 eV a cell of one another. The film is taken to be this form of the crystal, though it may grow in another, or be amorphous.", "method": "Plane-wave PAW DFT in our DFT code. rev-vdW-DF2 made the structures and vibrations, from starts that learned potentials proposed, and r²SCAN+rVV10, optB88-vdW and RPBE are single points on those structures. optB88-vdW is close kin to rev-vdW-DF2, so their agreement shows little. RPBE has no dispersion, so it binds large fragments too weakly, to the slab and to each other. A star marks what is adsorbed. Energies are electronic, with no zero-point energy unless they say so. PET-MAD ran with D3 dispersion. The slab is Mo32Si80, with its lowest 64 atoms held, in a cell of 1.65 nm² by 32.5 Å, with a dipole correction. Its k-mesh is 2×2 shifted for structures and 2×2 shifted for energies, which are extrapolated from a Gaussian smearing of 0.2 eV. Each energy had a search for lower electronic states. rev-vdW-DF2's also tested for a magnet, and the other methods have spin only where it found one. In a bond or a structure the slab's atoms are marked (s) and the layer's (l), and z is from the slab's highest atom under the layer alone. Atoms count as bonded within 1.22 times the sum of their covalent radii plus 0.1 Å, and hollows of different stacking aren't told apart. Wavenumbers are with the slab held still, so by the reduced mass the stretch of a bond to one of its atoms is too low, by up to about half where that atom is much the lighter. The layer is held still too, so the stretch of a heavy atom's bond to one of its light atoms can be several times too low. The layer serves as the surface. Its atoms stay near their places in the lowest arrangement found in which all touch the slab, and none of the slab's moves by over about 1.8 Å. Each energy is taken against that layer alone. Whatever the equation names is added to the whole layer. Whether such a layer would form, or last at a process's temperature, isn't tested here. Each reactant and product is at its lowest found, in a cell of its own with the whole layer. But Mo(PF3)6* was sought by landing the free molecule, so a lower form may lie behind a barrier. A path may pass through such a form, and the values still count from the given one.", "the_layer_alone_in_rev-vdW-DF2": {"copies_by_their_bonds": {"Mo to 2 Si": 8, "Mo to 1 Mo and 3 Si": 8, "Mo to 2 Mo and 5 Si": 8, "Mo to 1 Si": 8}, "contacts_of_bonding_length_between_copies": {"Mo–Mo": 88}}, "search": "The learned potential PET-MAD began 18 scans and 40 guesses with the bonds half made, and refined the lowest. DFT tried 2 of its lowest paths, and a lower one may exist. Moves between sites are taken to be faster than the step.", "known_errors": ["Against 15 barriers of small molecules on Ru, Rh, Ir and NiAl, derived from measurements (three are those of functionals that match molecular beams, one of them RPBE), the mean absolute error was 0.41 eV (46% of the mean size) in rev-vdW-DF2, 0.50 (55%) in r²SCAN+rVV10, 0.35 (39%) in optB88-vdW and 0.16 (18%) in RPBE. On average rev-vdW-DF2 put the 7 from the gas 0.56 eV (77%) too low, the 5 splittings on the surface 0.29 eV (31%) too low and the 3 recombinations 0.28 eV (22%) too high. In rev-vdW-DF2, 29 differences between them of over 0.2 eV (0.87 on average) were 58% off, and 86% had the right sign. So rev-vdW-DF2 missed our pass mark (0.2 eV and 25%, with differences under 50% off and 85% right in sign). RPBE met it. Trends between faces are barely tested. No measured case had a halogen, a precursor or a large ligand, or was on Mo or a silicide.", "In all 26 whole reactions that were checked against tabulated enthalpies (of metal halides, carbonyls and RuO₄), all four methods put the way from the gaseous precursor to the film too far uphill, by a mean 1.6 to 1.9 eV a molecule (47% to 57% of the mean size). Their spread doesn't show this error, and how it's shared among the steps is unknown.", "That check is of clean faces. Among spectators only two values were checked, water's binding among O on Ru and CO's barrier to burning among O on Rh (with 0.44 of a layer, against the measured 0.5), and the mean absolute error was 0.18 eV (20% of the mean size) in rev-vdW-DF2, 0.33 (37%) in r²SCAN+rVV10, 0.18 (21%) in optB88-vdW and 0.27 (30%) in RPBE. These are too few for a pass.", "A lower arrangement may exist. A fragment that is no step's reactant has seldom had such a start.", "Of 161 random states and tops on covered faces, a search twice as long from another seed found one lower by over 0.1 eV for 29 (18%), by 1.12 eV at most, and only a higher one for 25. It found one for 1 of the 2 that had none.", "In 14 random cases with no spin in the narrower cells, VASP's r²SCAN+rVV10 gave the saddles' heights over their two ends within 0.008 eV of this program's on average (1.0% of their mean size), and 0.04 eV at worst."], "outcome": "On the lowest proposed path DFT couldn't converge this step's saddle, so the barrier is only an estimate, which may be too high or too low. The top is no stationary point: DFT relaxed it with its reacting coordinates held where PET-MAD's path was highest, and with springs on any other bond within the adsorbate that was about to part. Its distances from the slab were held too, as a first relaxation slid away from that point or was otherwise unsound. ", "top_above_the_reactants_eV": {"clean": {"rev-vdW-DF2": 1.35, "r²SCAN+rVV10": 1.48, "optB88-vdW": 1.25, "RPBE": 1.63}}, "top_above_the_free_molecule_eV": {"clean": {"rev-vdW-DF2": 0.83, "r²SCAN+rVV10": 0.84, "optB88-vdW": 0.51, "RPBE": 1.97}}, "in_rev-vdW-DF2": {"apart": {"Mo(PF3)6*": "F to 1 Mo (×3)"}, "at_the_top": {"bonds_to_the_slab_Å": {"P3–Mo(l)": [2.76], "F6–Mo(l)": [2.22], "F17–Mo(l)": [2.25]}, "own_bonds_Å": {"Mo1–P3": 2.45, "F2–P3": 1.63, "P3–F4": 1.64, "P3–F5": 1.63, "Mo1–P7": 2.34, "F6–P7": 1.67, "P7–F8": 1.58, "P7–F9": 1.58, "Mo1–P11": 2.39, "F10–P11": 1.57, "P11–F12": 1.57, "P11–F13": 1.57, "Mo1–P15": 2.37, "F14–P15": 1.58, "P15–F16": 1.59, "P15–F17": 1.66, "Mo1–P19": 2.39, "F18–P19": 1.57, "P19–F20": 1.56, "P19–F21": 1.58, "Mo1–P23": 2.33, "F22–P23": 1.57, "P23–F24": 1.59, "P23–F25": 1.57}, "bader_charge_e": -0.84, "bader_charges_e": {"Mo1": 0.65, "F2": -0.83, "P3": 1.85, "F4": -0.79, "F5": -0.82, "F6": -0.81, "P7": 2.08, "F8": -0.82, "F9": -0.78, "F10": -0.78, "P11": 2.3, "F12": -0.78, "F13": -0.79, "F14": -0.84, "P15": 2.07, "F16": -0.79, "F17": -0.81, "F18": -0.78, "P19": 2.29, "F20": -0.78, "F21": -0.79, "F22": -0.79, "P23": 2.26, "F24": -0.79, "F25": -0.79}, "work_function_eV": {"the_layer_alone": 4.36, "with_it": 4.3}, "structure_Å": "Mo1 0.00 0.00 6.47; F2 2.67 -1.81 4.75; P3 1.14 -1.83 5.31; F4 1.62 -2.80 6.55; F5 0.43 -3.11 4.58; F6 2.10 2.32 4.74; P7 0.71 2.07 5.63; F8 -0.22 3.04 4.81; F9 1.17 3.14 6.71; F10 -2.20 -1.77 8.43; P11 -0.84 -1.89 7.66; F12 0.02 -2.50 8.83; F13 -1.18 -3.21 6.86; F14 -2.95 -1.04 4.79; P15 -2.21 0.09 5.61; F16 -3.33 0.19 6.73; F17 -2.84 1.42 4.84; F18 2.54 1.31 8.37; P19 2.15 0.05 7.50; F20 2.62 -1.07 8.49; F21 3.41 0.10 6.56; F22 -1.95 0.87 9.13; P23 -0.91 1.41 8.09; F24 -1.75 2.66 7.59; F25 0.03 2.17 9.09; Mo(l) 0.18 -1.07 2.84; Mo(l) 2.52 2.89 2.63; Mo(l) -3.04 2.03 2.69"}}, "notes": ["Mo(PF3)6* is bound differently on the clean face (no bond to the slab), so the two faces' values are of unlike states.", "Mo(PF3)6* is taken as it lands from the gas, with no full bond from its Mo to the slab. A form with one may be much lower, and may be the one in which it lands on another face.", "Past the top further bonds part, to give Mo(PF3)5* + 3 F* + P*, so the path doesn't end at the equation's products.", "In RPBE the reactant lies above the free molecule at this structure, so barriers and rates from that state mean little there."], "run_times": ["a search for a fragment's layers with the learned potential PET-MAD (150 atoms): 8,400 s on 16 vCPUs (Intel Xeon).", "anneals by molecular dynamics, and relaxations with a learned potential, and not DFT (144 atoms): 134 s on one shared H100.", "relaxations with a learned potential, and not DFT (144 atoms): 2 s on one shared H100.", "rev-vdW-DF2 relaxation of a slab in our DFT code, 4 runs (144 atoms): 392 to 1,580 s each on 16 vCPUs (AMD EPYC, Intel Xeon).", "rev-vdW-DF2 single point on a slab in our DFT code, with a search for lower electronic states, 4 runs (144 to 169 atoms): 47 to 1,194 s each on 16 vCPUs (AMD EPYC, Intel Xeon).", "a search for a fragment's poses with the learned potential PET-MAD (169 atoms): 2,313 s on 16 vCPUs (Intel Xeon).", "a search for a step's saddles with the learned potential PET-MAD (169 atoms): 6,129 s on 16 vCPUs (Intel Xeon).", "rev-vdW-DF2 search for a saddle and its ends in our DFT code, with the learned potential PET-MAD choosing the steps, 2 runs (169 atoms): 12,080 to 40,336 s each on 16 vCPUs (Intel Xeon).", "r²SCAN+rVV10 single point on a slab in our DFT code, with a search for lower electronic states, 2 runs (144 to 169 atoms): 206 to 289 s each on 16 vCPUs (AMD EPYC, Intel Xeon).", "optB88-vdW single point on a slab in our DFT code, with a search for lower electronic states, 2 runs (144 to 169 atoms): 69 to 155 s each on 16 vCPUs (AMD EPYC, Intel Xeon).", "RPBE single point on a slab in our DFT code, with a search for lower electronic states, 2 runs (144 to 169 atoms): 49 to 220 s each on 16 vCPUs (AMD EPYC, Intel Xeon).", "rev-vdW-DF2 relaxation of a held top in our DFT code, with the learned potential PET-MAD choosing the steps (169 atoms): 361 s on 16 vCPUs (Intel Xeon).", "rev-vdW-DF2 force constants of an adsorbate by finite differences in our DFT code, 5 runs (169 atoms): 1,557 to 2,634 s each on 16 vCPUs (Intel Xeon)."]}